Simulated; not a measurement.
{"formula": "La8GeTe4S3", "space_group": "R-3m", "property": "optical response and colour of a metal", "method": {"name": "r²SCAN+rVV10", "program": "dft", "known_error": "In our tests on 21 metals, its reflectance near 633 nm missed the measured one by 4 percentage points in the median, but by 19 to 28 in copper, TiN and AuAl₂, and in an earlier test by 38 in VN."}, "notes": ["The spectrum is that of independent particles, without local fields or spin–orbit coupling. The free electrons' damping isn't calculated, but taken as 0.1 eV. The transitions between bands are smeared by 0.1 eV, and their lifetimes, which would smooth peaks and dips, are left out.", "A reflectance is a flat surface's at normal incidence, and the colour is that of its mirror reflection in daylight. They and ε are means over polarisations. The film is free-standing and has that mean ε, and the sunlight is AM1.5G. The sphere is far smaller than the wavelength, and a value for a range is a mean over photon energy. The dip is the lowest clear local minimum from 390 to 750 nm, and its place is only rough.", "r²SCAN+rVV10 misplaces the f levels of La, so the transitions from or to them are unreliable.", "The lowest plasmon is taken as the first energy at which ε₁ rises through zero with an ε₂ under 2, or under 5 if that zero is sharp. The strongest peak of energy loss can lie far higher. Over 8 eV ε₁ often grazes zero, so the plasmon can be many eV wide, and another zero could have counted. Its energy hasn't been tested against measurement."], "structure": {"cell": {"a": 8.674, "c": 22.16}, "sites": [["La", "6c", 0, 0, 0.2624], ["La", "18h", 0.1655, 0.8345, 0.5943], ["Ge", "3a", 0, 0, 0], ["Te", "3b", 0, 0, 0.5], ["Te", "9d", 0.5, 0, 0.5], ["S", "9e", 0.5, 0, 0]], "relaxed_in": "r²SCAN+rVV10", "starting_structure": "a calculated one from the Alexandria database"}, "values": {"unscreened_plasma_energy_of_free_electrons_eV": 2.71, "least_unscreened_plasma_energy_over_polarisations_eV": 1.97, "polarisation_of_plasmon_and_onset": "across c", "lowest_plasmon_eV": 11.16, "interband_onset_eV": null, "reflectance_percent": {"450 nm": 26, "550 nm": 22, "633 nm": 20, "650 nm": 22}, "permittivity_at_633_nm": {"ε1": 2.1, "ε2": 4.0}, "dip_in_reflectance": {"wavelength_nm": 610, "reflectance_percent": 20}, "interband_ε2": {"0.5 eV": 49, "0.75 eV": 19, "1 eV": 19, "1.25 eV": 8.1, "1.5 eV": 5.2, "2 eV": 3.8, "3 eV": 6.3, "5 eV": 8.1}, "colour_CIELAB": {"L*": 54, "a*": 0, "b*": -6, "C*": 6}, "sunlight_absorbed_by_an_opaque_piece_percent": 59, "daylight_through_a_10_nm_film_percent": 63, "width_of_hyperbolic_range_eV": 0.19, "absorption_of_a_small_sphere_in_water_um2_per_um3": {"400 to 700 nm": 16, "700 to 1350 nm": 17}, "mean_interband_ε2_from_800_to_2500_nm": 17}, "ground_state": {"method": "r²SCAN+rVV10", "program": "dft", "energy_above_hull_meV_per_atom": 15, "magnetic_order": "none"}, "notes_on_the_results": {"notes": ["The free electrons' plasma energy is 2.71 eV (3.0 across c and 2.0 along c). The plasmon is given for light polarised across c, where the crystal conducts best. That polarisation's ε₁ first rises through zero at 1.60 eV, but with an ε₂ of 4.1 that is too damped to count as a plasmon. With such a loss a zero counts only if its width is under a fifth of its energy, and this one's width is 0.76 eV. The lowest zero that is sharp, or has little loss, is the plasmon at 11.16 eV.", "Up to 8 eV, the mean ε₂ of the transitions between bands has local peaks of 6.5 at 3.0 eV and 8.5 at 5.5 eV. For light polarised across c, the ε₂ of the transitions between bands is already over 1 at 0.3 eV, the lowest energy that is looked at, so no onset is given. A clear window, in which it stays under 1 just above the plasmon, is looked for only where the plasmon lies under 5 eV.", "At 633 nm, depending on the polarisation, it reflects 19% across c and 22% along c, a contrast of 3 points.", "Between 0.5 and 5 eV, a small sphere of it in water absorbs with its most prominent peak at 1.43 eV, where its cross-section for each volume is 33 μm² per μm³ and ε is −3.0 + 3.6i. The sphere's plasmon needs ε₁ near −3.5 and a small ε₂.", "From 0.61 eV to 0.80 eV the crystal is hyperbolic: ε₁ is negative for one polarisation and positive for another, and in both larger in size than ε₂. The loss matters least at 0.72 eV, where ε is −34 + 24i across c and 22 + 17i along c. Its lower end is set by the positive ε₁, and just beyond it ε is 14 + 14i along c. Its upper end is set by the positive ε₁, and just beyond it ε is 26 + 27i along c."]}, "run_times": {"this_property": ["r²SCAN+rVV10 single point with independent-particle optics (16 atoms, 5×5×5 k-mesh, 319 bands, k·p interpolation between the k-points): 2.1 min on 16 vCPUs (Intel Xeon)."]}}